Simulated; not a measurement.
{"formula": "PbSiO3", "space_group": "P2/c", "property": "relaxed structure and ground state", "method": {"name": "PBEsol", "program": "VASP 6.6.1", "in_general": "The crystal is relaxed with density functional theory in VASP, a plane-wave PAW code, using PBEsol, a GGA functional, with spin. DFT starts from a learned potential's guess (PET-MAD or PET-OMat) where that lies near the starting structure, and from the starting structure too where the guess goes far. A few collinear magnetic orders are tried wherever a moment survives, and the relaxation keeps the starting symmetry unless such an order lowers it. All this is at 0 K, for perfectly ordered crystals, without zero-point energy, spin–orbit coupling, a Hubbard U or long-range dispersion forces. VASP gives the energies, forces and stresses, and our own optimiser moves the atoms and the cell, with the stress corrected for the finite cutoff.", "caveats": ["Spin–orbit coupling, which is left out, may narrow this gap. In our tests on 186 insulators with lead, pooled over methods from PBE and r²SCAN to hybrids and G₀W₀, it took 0.3 eV off the gap in the median, and up to 1.4."]}, "values": {"volume_Å3_per_atom": 14.9, "density_g_per_cm3": 6.32, "formation_energy_eV_per_atom": -2.209, "band_gap_eV": 3.07, "least_direct_gap_eV": 3.07, "magnetic_order": "none"}, "structure": {"cell": {"a": 11.209, "b": 7.044, "c": 13.006, "beta": 119.49}, "sites": [["Pb", "4g", 0.1273, 0.4406, 0.1749], ["Pb", "4g", 0.1977, 0.1941, 0.9017], ["Pb", "4g", 0.437, 0.1175, 0.3475], ["Si", "4g", 0.1382, 0.0935, 0.6095], ["Si", "4g", 0.2488, 0.3208, 0.4631], ["Si", "4g", 0.4634, 0.373, 0.8465], ["O", "2a", 0, 0, 0], ["O", "2f", 0.5, 0.7285, 0.25], ["O", "4g", 0.0976, 0.2132, 0.6964], ["O", "4g", 0.1381, 0.4565, 0.3572], ["O", "4g", 0.1834, 0.2662, 0.5486], ["O", "4g", 0.2465, 0.077, 0.1683], ["O", "4g", 0.2819, 0.1294, 0.4128], ["O", "4g", 0.3623, 0.4464, 0.2898], ["O", "4g", 0.3875, 0.4481, 0.544], ["O", "4g", 0.4009, 0.2074, 0.8936]], "relaxed_in": "PBEsol", "starting_structure": "a measured one from the Crystallography Open Database", "before_relaxation": {"space_group": "P2/c", "cell": {"a": 11.23, "b": 7.08, "c": 12.951, "beta": 119.57}, "sites": [["Pb", "4g", 0.1292, 0.4333, 0.1739], ["Pb", "4g", 0.199, 0.1959, 0.9001], ["Pb", "4g", 0.4373, 0.1143, 0.3469], ["Si", "4g", 0.1378, 0.093, 0.6086], ["Si", "4g", 0.2494, 0.3176, 0.4616], ["Si", "4g", 0.4641, 0.3746, 0.8461], ["O", "2a", 0, 0, 0], ["O", "2f", 0.5, 0.7249, 0.25], ["O", "4g", 0.1005, 0.2065, 0.6964], ["O", "4g", 0.1399, 0.4503, 0.3538], ["O", "4g", 0.1842, 0.2542, 0.5424], ["O", "4g", 0.2501, 0.0735, 0.171], ["O", "4g", 0.289, 0.1272, 0.4159], ["O", "4g", 0.3626, 0.4442, 0.2868], ["O", "4g", 0.3838, 0.4403, 0.5419], ["O", "4g", 0.3999, 0.2125, 0.8929]]}}, "measured": ["Measured at an unlisted temperature: a = 11.230 Å, b = 7.080 Å, c = 12.951 Å and β = 119.57° (Boucher and Peacor, Zeitschrift für Kristallographie 126, 98, 1968; COD 9008141). The relaxed volume is 0.2% smaller. In the measured cell, the relaxed fractional coordinates put every atom within 0.12 Å of its measured place."], "notes_on_the_results": {"notes": ["Relaxed PbSiO₃: space group P2/c, 60 atoms in the primitive cell, 14.90 Å³ per atom, 6.32 g/cm³", "Neighbours: Pb1 has 6 O (3 at 2.30 to 2.50 and 3 at 2.79 to 2.91 Å) [2 more O at 3.48 Å]. Pb2 and Pb3 have 5 O (4 at 2.27 to 2.54 and 1 at 2.91 to 3.00 Å) [1 more O at 3.23 to 3.24 Å]. Si1, Si2 and Si3 have 4 O at 1.61 to 1.66 Å [SiO₄ tetrahedron, angles 102 to 117°]. O1 has 2 Si at 1.64 Å (180° apart). O2 and O9 have 2 Si at 1.65 to 1.66 Å (128 to 129° apart). O3 and O10 have 1 Si at 1.63 to 1.64 Å and 3 Pb (2 at 2.33 to 2.50 and 1 at 2.91 to 3.00 Å). O4 has 1 Si at 1.63 Å and 3 Pb (1 at 2.32, 1 at 2.54 and 1 at 2.79 Å). O5 has 2 Si at 1.65 and 1.66 Å (146° apart) and 1 Pb at 2.89 Å. O6 has 1 Si at 1.61 Å and 2 Pb at 2.27 and 2.91 Å. O7 and O8 have 1 Si at 1.62 Å and 2 Pb at 2.28 to 2.45 Å. The shortest Si–Si distance is 2.97 Å, Pb–Si 3.40 Å and Pb–Pb 3.46 Å.", "Formation energy: −2.209 eV per atom, from fcc Pb (space group Fm-3m), Si (space group Fd-3m) and O₂ molecules.", "Magnetism: no moments survive from a start with parallel spins.", "Band gap (PBEsol): 3.07 eV, direct, at the zone-boundary point k = (0.5, 0.5, 0). The valence bands are as high at a point near k = (0.1, 0.5, −0.53), to within 0.01 eV. Spin–orbit coupling, which is left out, may narrow this gap. In our tests on 186 insulators with lead, pooled over methods from PBE and r²SCAN to hybrids and G₀W₀, it took 0.3 eV off the gap in the median, and up to 1.4. Here k is in the reciprocal axes of the conventional cell."]}, "run_times": {"this_calculation": ["The learned potential PET-MAD, first guess at the structure, which DFT may not use (60 atoms): 14 s on 4 vCPUs (Intel Xeon).", "VASP, PBEsol single point, 2 runs (60 atoms): 4.7 min (9 k-points, spin-polarised, light settings) and 11 min (24 k-points) on 32 vCPUs.", "The learned potential PET-OMat, finite-difference Hessian to precondition DFT's relaxation (60 atoms): 24 s on 4 vCPUs (AMD EPYC).", "VASP, PBEsol relaxation (60 atoms, 9 k-points, 4 steps): 13 min on 32 vCPUs (AMD EPYC).", "VASP, PBEsol single point with band energies (60 atoms, 12 k-points, bands at 122 k-points): 48 min on 32 vCPUs (AMD EPYC).", "Together these used 41 vCPU-hours."]}}